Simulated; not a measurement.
{"formula": "W2MoSe4S2", "space_group": "P3m1", "property": "electronic permittivity and Born charges", "method": {"name": "HSE06 perturbation theory, with the ions held, on the structure from r²SCAN+rVV10", "program": "dft", "known_error": "In our tests of HSE06 on 19 crystals without moments, the electronic permittivity was typically 2% from the measured one, and at worst 35% too low."}, "notes": ["The indices and the reflectance, at normal incidence, hold well below the gap and above the vibrations, and the polarisability is by Clausius and Mossotti's relation. A single permittivity is a mean over directions, and the single index and the reflectance follow from the mean electronic permittivity. The principal indices are listed lowest first, and the birefringence is their spread.", "Tensors have x along a and y in the plane of a and b, and a Born tensor is that of the atom at its site's listed position, with a row for each direction of the field. An element's sites are numbered in the structure's order.", "The structure's stability wasn't tested in HSE06.", "The values leave out spin–orbit coupling.", "The remaining notes are on the crystal's structure and ground state.", "With spin–orbit coupling a gap in r²SCAN+rVV10 is usually too narrow, so it needn't be nearer the real one than the gap without."], "caution": "Some of these results are doubtful; see the notes after them.", "structure": {"cell": {"a": 3.254, "c": 19.983}, "sites": [["W", "1a", 0, 0, 0], ["W", "1a", 0, 0, 0.3498], ["Mo", "1b", "1/3", "2/3", 0.6695], ["Se", "1a", 0, 0, 0.5856], ["Se", "1a", 0, 0, 0.7533], ["Se", "1b", "1/3", "2/3", 0.0842], ["Se", "1b", "1/3", "2/3", 0.9158], ["S", "1b", "1/3", "2/3", 0.273], ["S", "1b", "1/3", "2/3", 0.4266]], "relaxed_in": "r²SCAN+rVV10", "starting_structure": "a calculated one from the Alexandria database"}, "values": {"electronic_permittivity": 10.9, "refractive_index": 3.3, "principal_refractive_indices": [2.271, 3.711, 3.711], "birefringence": 1.44, "reflectance_below_the_gap": 0.286, "electronic_polarisability_Å3_per_formula_unit": 33.6, "electronic_permittivity_tensor": [[13.8, 0, 0], [0, 13.8, 0], [0, 0, 5.16]], "born_charges_e": [{"site": "W1", "mean": -1.01, "tensor": [[-1.26, 0, 0], [0, -1.26, 0], [0, 0, -0.5]]}, {"site": "W2", "mean": -0.43, "tensor": [[-0.48, 0, 0], [0, -0.48, 0], [0, 0, -0.35]]}, {"site": "Mo", "mean": -1.44, "tensor": [[-1.87, 0, 0], [0, -1.87, 0], [0, 0, -0.58]]}, {"site": "Se1", "mean": 0.72, "tensor": [[0.93, 0, 0], [0, 0.93, 0], [0, 0, 0.28]]}, {"site": "Se2", "mean": 0.73, "tensor": [[0.94, 0, 0], [0, 0.94, 0], [0, 0, 0.32]]}, {"site": "Se3", "mean": 0.51, "tensor": [[0.64, 0, 0], [0, 0.64, 0], [0, 0, 0.25]]}, {"site": "Se4", "mean": 0.51, "tensor": [[0.64, 0, 0], [0, 0.64, 0], [0, 0, 0.24]]}, {"site": "S1", "mean": 0.2, "tensor": [[0.23, 0, 0], [0, 0.23, 0], [0, 0, 0.15]]}, {"site": "S2", "mean": 0.22, "tensor": [[0.23, 0, 0], [0, 0.23, 0], [0, 0, 0.19]]}]}, "ground_state": {"method": "r²SCAN+rVV10", "program": "dft", "energy_above_hull_meV_per_atom": 21, "magnetic_order": "none"}, "notes_on_the_results": {"notes": ["Where the gap without exact exchange is narrow or closed, as it is here, HSE06's electronic permittivity can be far off.", "The remaining notes are on the crystal's structure and ground state.", "In a separate calculation of its elastic constants at 0 K, a strain lowered the structure's energy, so it came out mechanically unstable. These values are for it undistorted.", "At its size, the gap in r²SCAN+rVV10 is typically 20 to 40% too narrow, by our tests, and can be under half the real one."]}, "run_times": {"this_property": ["HSE06 single point (9 atoms, 98 k-points): 67 s on 16 vCPUs (Intel Xeon).", "HSE06 DFPT permittivity and Born charges with their ground state (9 atoms, 98 k-points, 128-point k-mesh for the field's response in a reduced basis, 392-point k-mesh for the sum of the electric susceptibility, 16-point k-mesh for the exact exchange in that response): 32 min on 32 vCPUs (Intel Xeon).", "Together these used 18 vCPU-hours."]}}